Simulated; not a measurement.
{"formula": "Cu2FeF9", "space_group": "P-3m1", "property": "relaxed structure and formation energy", "method": {"name": "r²SCAN+U (U = 2.5 eV on Fe)", "program": "dft", "known_error": "On oxides and halides with a U in our tests, it missed measured formation enthalpies by 0.03 eV per atom and volumes by 1% on average. Its competing phases and elements may have used one too. Put on one zero, their energies agreed within 0.13 meV per atom in nine of ten, but about one magnetic run in fifty ended in another state."}, "notes": ["A learned potential took the relaxation's first steps, and DFT finished it. No distortion of lower symmetry was looked for, except any that an order of spins or orbitals brings, so the crystal may be unstable against one.", "The hull is built from a list of measured and predicted phases of these elements, in the same method. Most of those were relaxed by a learned potential and then loosely by DFT, which in a few left the potential's cell as it was.", "The energies of the metals with a U, and of O₂, F₂ and Cl₂, each have a shift that is fitted to measured formation enthalpies.", "In our tests on fluorides of Cr and Co, the method favoured the metal's higher valence by about 0.2 eV per metal atom, which bears on the energy above the hull.", "A label such as F1 counts that element's sites, in the structure's order.", "The formation energy is relative to fcc Cu, Fe's fitted energy and F₂'s fitted energy.", "Our list of phases has no other structure of this formula, so none was compared.", "Its gap is called direct or indirect in the zone of the magnetic cell, which is twice as large as the crystal's primitive cell and folds its bands.", "r²SCAN+U can choose the wrong magnetic order, or give one to a crystal that really has none."], "caution": "Some of these results are doubtful; see the notes after them.", "values": {"formation_energy_eV_per_atom": -1.973, "energy_above_hull_meV_per_atom": 26, "band_gap_eV": 1.57, "gap_is_direct": false, "least_direct_gap_eV": 1.59, "density_g_per_cm3": 3.67, "volume_Å3_per_atom": 13.34, "magnetic_order": "antiferromagnetic", "kind_of_order_is_decided_in_this_method": true, "net_moment_μB_per_formula_unit": 0.0, "dimensions_of_bonding": 3, "is_polar": false, "nearest_neighbours_Å": {"Cu–F": 1.87, "Fe–F": 1.9}, "neighbours": {"Cu": "6 F (3 at 1.87 and 3 at 1.88 Å) [CuF₆ octahedron]", "Fe": "6 F at 1.90 Å [FeF₆ octahedron]", "F1": "2 Cu at 1.87 Å (180° apart)", "F2": "1 Cu at 1.88 Å and 1 Fe at 1.90 Å (Cu–F–Fe 180°)"}, "shortest_distances_of_other_pairs_Å": {"Cu–Cu": 3.74, "Cu–Fe": 3.78}, "lowest_mixture_of_other_formulas": [{"formula": "CuFeF6", "space_group": "R32", "share_of_atoms": 0.667, "formation_energy_eV_per_atom": -2.159, "structure_is_from": "our own calculations"}, {"formula": "CuF3", "space_group": "R-3c", "share_of_atoms": 0.333, "formation_energy_eV_per_atom": -1.678, "structure_is_from": "our own calculations"}], "energy_above_that_mixture_meV_per_atom": 26}, "structure": {"cell": {"a": 5.324, "c": 6.519}, "sites": [["Cu", "2d", "1/3", "2/3", 0.3369], ["Fe", "1a", 0, 0, 0], ["F", "3f", 0.5, 0, 0.5], ["F", "6i", 0.1681, 0.8319, 0.1685]], "relaxed_in": "r²SCAN+U (U = 2.5 eV on Fe)", "before_relaxation": {"source": "a calculated one, made by putting other elements into a structure from the Materials Project or the Crystallography Open Database and relaxing it with the learned potential PET-OMat", "space_group": "P-3m1", "cell": {"a": 5.397, "c": 6.614}, "sites": [["Cu", "2d", "1/3", "2/3", 0.338], ["Fe", "1a", 0, 0, 0], ["F", "3f", 0.5, 0, 0.5], ["F", "6i", 0.1672, 0.8328, 0.1681]]}}, "notes_on_the_results": {"notes": ["Through its 6 F, Cu shares corners with 3 Cu (Cu–F–Cu 180°) and 3 Fe. Through its 6 F, Fe shares corners with 6 Cu.", "Occupations of the d shells' natural orbitals, out of 1 for each spin, with U = 2.5 eV on Fe: Fe, majority 0.99 × 3, 0.96 × 2 and minority 0.21 × 2, 0.10 × 3.", "The crystal has moments on Cu, which has no U, and in our tests on such compounds the gap in r²SCAN+U was typically a third of HSE06's."]}, "run_times": {"relaxation_and_ground_state": ["r²SCAN+U single point, 5 runs (spin-polarised): from 13 s (12 atoms, 72 k-points) to 21 s (12 atoms, 288 k-points) on 4 vCPUs (AMD EPYC), summing to 82 s.", "r²SCAN+U single point, 3 runs (24 atoms, spin-polarised): from 10 s to 17 s (both of those: 72 k-points, light settings) on 16 vCPUs (AMD EPYC), summing to 38 s.", "r²SCAN+U search for the lowest filling of the orbitals (12 atoms, 18 k-points, spin-polarised, light settings): 32 s on 4 vCPUs (AMD EPYC).", "r²SCAN+U single point, 3 runs (12 atoms): from 18 s (144 k-points, light settings) to 2.0 min (144 k-points, spin-polarised, light settings) on 4 vCPUs (AMD EPYC), summing to 4.1 min.", "r²SCAN+U relaxation, 2 runs (spin-polarised, 5 steps): 10 s (12 atoms, 144 k-points) and 11 s (24 atoms, 36 k-points) on 16 vCPUs (AMD EPYC).", "r²SCAN+U single point with band energies, 2 runs (24 atoms, 144 k-points, spin-polarised): 16 s (bands at 43 k-points) and 28 s (bands at 52 k-points) on 16 vCPUs.", "Together these used 51 vCPU-minutes."]}}